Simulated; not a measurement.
{"formula": "WO2(SeO3)", "space_group": "Cc", "property": "infrared spectrum", "method": {"name": "r²SCAN, from the harmonic vibrations at Γ and the Born charges", "program": "dft", "known_error": "In our tests of r²SCAN on 200 measured infrared and Raman lines of 41 crystals, half of the frequencies were within 1.6% and nine in ten within 7%, soft ones worst, but no intensity was compared with a measurement."}, "notes": ["By symmetry, the optical modes are 19A′ + 20A″, seen in both Raman and infrared spectra.", "Only a few kinds of bond are examined in naming a mode's motion, so it may also stretch others.", "The lines are at their harmonic, transverse frequencies. Stability away from Γ wasn't calculated. Intensities are areas, averaged over directions and for a mole of the formula as it's written. A relative one has the largest as 100. Brackets give the direction of the field that is absorbed. Only the main shares of the kinetic energy are given.", "The values leave out spin–orbit coupling.", "The remaining notes are on the crystal's structure and ground state.", "The gap in r²SCAN is typically 20 to 30% too narrow, by our tests."], "values": {"infrared_active_lines": 39, "strongest_line_cm-1": 502, "its_intensity_km_per_mol": 1799, "total_intensity_km_per_mol": 9898, "highest_polar_longitudinal_frequency_cm-1": 1043, "lines": [{"frequency_cm-1": 54, "symmetry": "A′ (⊥ b)", "relative_intensity": 6, "raman_active": true, "kinetic_energy": "W 63%, Se 26%"}, {"frequency_cm-1": 60, "symmetry": "A″ (∥ b)", "relative_intensity": 0, "raman_active": true, "kinetic_energy": "O 86%"}, {"frequency_cm-1": 94, "symmetry": "A″ (∥ b)", "relative_intensity": 1, "raman_active": true, "kinetic_energy": "O 57%, W 39%"}, {"frequency_cm-1": 100, "symmetry": "A″ (∥ b)", "relative_intensity": 0, "raman_active": true, "kinetic_energy": "O 52%, W 37%"}, {"frequency_cm-1": 105, "symmetry": "A′ (⊥ b)", "relative_intensity": 17, "raman_active": true, "kinetic_energy": "O 64%, W 25%"}, {"frequency_cm-1": 124, "symmetry": "A′ (⊥ b)", "relative_intensity": 13, "raman_active": true, "kinetic_energy": "O 63%, Se 22%"}, {"frequency_cm-1": 146, "symmetry": "A″ (∥ b)", "relative_intensity": 1, "raman_active": true, "kinetic_energy": "Se 54%, O 36%"}, {"frequency_cm-1": 157, "symmetry": "A′ (⊥ b)", "relative_intensity": 19, "raman_active": true, "kinetic_energy": "O 44%, Se 29%, W 26%"}, {"frequency_cm-1": 167, "symmetry": "A″ (∥ b)", "relative_intensity": 0, "raman_active": true, "kinetic_energy": "O 48%, Se 32%, W 20%"}, {"frequency_cm-1": 185, "symmetry": "A′ (⊥ b)", "relative_intensity": 13, "raman_active": true, "kinetic_energy": "O 64%, W 22%"}, {"frequency_cm-1": 209, "symmetry": "A″ (∥ b)", "relative_intensity": 0, "raman_active": true, "kinetic_energy": "O 64%, Se 27%"}, {"frequency_cm-1": 221, "symmetry": "A″ (∥ b)", "relative_intensity": 4, "raman_active": true, "kinetic_energy": "O 70%, Se 18%"}, {"frequency_cm-1": 234, "symmetry": "A′ (⊥ b)", "relative_intensity": 17, "raman_active": true, "kinetic_energy": "O 90%"}, {"frequency_cm-1": 252, "symmetry": "A′ (⊥ b)", "relative_intensity": 5, "raman_active": true, "kinetic_energy": "O 92%"}, {"frequency_cm-1": 265, "symmetry": "A″ (∥ b)", "relative_intensity": 21, "raman_active": true, "kinetic_energy": "O 76%, W 19%"}, {"frequency_cm-1": 279, "symmetry": "A′ (⊥ b)", "relative_intensity": 4, "raman_active": true, "kinetic_energy": "O 62%, Se 36%"}, {"frequency_cm-1": 295, "symmetry": "A′ (⊥ b)", "relative_intensity": 6, "raman_active": true, "kinetic_energy": "O 67%, Se 29%"}, {"frequency_cm-1": 322, "symmetry": "A″ (∥ b)", "relative_intensity": 0, "raman_active": true, "kinetic_energy": "O 46%, Se 38%, W 16%"}, {"frequency_cm-1": 345, "symmetry": "A′ (⊥ b)", "relative_intensity": 9, "raman_active": true, "kinetic_energy": "O 73%"}, {"frequency_cm-1": 360, "symmetry": "A′ (⊥ b)", "relative_intensity": 18, "raman_active": true, "kinetic_energy": "O 76%, Se 22%"}, {"frequency_cm-1": 364, "symmetry": "A″ (∥ b)", "relative_intensity": 9, "raman_active": true, "kinetic_energy": "O 59%, Se 29%"}, {"frequency_cm-1": 369, "symmetry": "A″ (∥ b)", "relative_intensity": 14, "raman_active": true, "kinetic_energy": "O 64%, W 34%"}, {"frequency_cm-1": 373, "symmetry": "A′ (⊥ b)", "relative_intensity": 0, "raman_active": true, "kinetic_energy": "O 96%"}, {"frequency_cm-1": 383, "symmetry": "A″ (∥ b)", "relative_intensity": 0, "raman_active": true, "kinetic_energy": "O 87%"}, {"frequency_cm-1": 395, "symmetry": "A″ (∥ b)", "relative_intensity": 0, "raman_active": true, "kinetic_energy": "O 93%"}, {"frequency_cm-1": 433, "symmetry": "A′ (⊥ b)", "relative_intensity": 0, "raman_active": true, "kinetic_energy": "O 92%"}, {"frequency_cm-1": 435, "symmetry": "A″ (∥ b)", "relative_intensity": 3, "raman_active": true, "kinetic_energy": "O 85%"}, {"frequency_cm-1": 470, "symmetry": "A″ (∥ b)", "relative_intensity": 3, "raman_active": true, "kinetic_energy": "O 94%"}, {"frequency_cm-1": 482, "symmetry": "A′ (⊥ b)", "relative_intensity": 56, "raman_active": true, "kinetic_energy": "O 96%"}, {"frequency_cm-1": 502, "symmetry": "A′ (⊥ b)", "relative_intensity": 100, "raman_active": true, "kinetic_energy": "O 94%", "motion": "stretches W–O and Se–O"}, {"frequency_cm-1": 590, "symmetry": "A″ (∥ b)", "relative_intensity": 8, "raman_active": true, "kinetic_energy": "O 92%", "motion": "stretches W–O and Se–O"}, {"frequency_cm-1": 590, "symmetry": "A′ (⊥ b)", "relative_intensity": 43, "raman_active": true, "kinetic_energy": "O 97%", "motion": "stretches W–O"}, {"frequency_cm-1": 685, "symmetry": "A″ (∥ b)", "relative_intensity": 65, "raman_active": true, "kinetic_energy": "O 88%", "motion": "stretches Se–O and W–O"}, {"frequency_cm-1": 719, "symmetry": "A′ (⊥ b)", "relative_intensity": 31, "raman_active": true, "kinetic_energy": "O 87%", "motion": "stretches Se–O"}, {"frequency_cm-1": 861, "symmetry": "A″ (∥ b)", "relative_intensity": 4, "raman_active": true, "kinetic_energy": "O 92%", "motion": "stretches Se–O and W–O"}, {"frequency_cm-1": 887, "symmetry": "A′ (⊥ b)", "relative_intensity": 50, "raman_active": true, "kinetic_energy": "O 91%", "motion": "stretches Se–O"}, {"frequency_cm-1": 933, "symmetry": "A″ (∥ b)", "relative_intensity": 0, "raman_active": true, "kinetic_energy": "O 92%", "motion": "stretches W–O"}, {"frequency_cm-1": 1019, "symmetry": "A′ (⊥ b)", "relative_intensity": 9, "raman_active": true, "kinetic_energy": "O 93%", "motion": "stretches W–O"}, {"frequency_cm-1": 1029, "symmetry": "A″ (∥ b)", "relative_intensity": 0, "raman_active": true, "kinetic_energy": "O 95%", "motion": "stretches W–O"}]}, "structure": {"cell": {"a": 8.623, "b": 6.612, "c": 7.29, "beta": 110}, "sites": [["W", "4a", 0, 0.0064, 0], ["Se", "4a", 0.0294, 0.4428, 0.2886], ["O", "4a", 0.0097, 0.2861, 0.087], ["O", "4a", 0.2076, 0.0254, 0.577], ["O", "4a", 0.229, 0.4341, 0.4119], ["O", "4a", 0.4479, 0.2241, 0.9196], ["O", "4a", 0.4664, 0.4268, 0.2411]], "relaxed_in": "r²SCAN", "starting_structure": "a calculated one from the Alexandria database"}, "ground_state": {"method": "r²SCAN", "program": "dft", "energy_above_hull_meV_per_atom": 45, "magnetic_order": "none"}, "notes_on_the_results": {"notes": ["The Born charges, as means over directions and each element's atoms, are 7.43 for W, 3.83 for Se and −2.25 for O. A line's dipole needn't follow from the mean Born charges, since their principal values run from 5.23 to 10.47 for W, from 2.81 to 4.86 for Se and from −7.21 to −0.67 for O."]}, "run_times": {"this_property": ["r²SCAN DFPT Γ-point phonons, permittivity and Born charges with their ground state (14 atoms, 75 k-points, further k-points of its own for the field's response): 30 s on 16 vCPUs (AMD EPYC)."]}}